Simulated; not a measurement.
{"film": "amorphous InGaZnO₄", "defect": "an oxygen vacancy", "method": "Plane-wave PAW DFT in VASP 6.6.1, with the potentials In_d, Ga_d_GW, Zn, O and H, at 450 eV, in a periodic amorphous cell of about 72 metal atoms, made self-consistent at the one k-point (¼, ¼, ¼). Each run begins with a rough one in PBEsol, which in a charged cell gives a BRMIX warning, as it starts from neutral atoms. Every run is a single point at a structure that r²SCAN relaxed in our DFT code, in a cell that a learned potential had quenched. A defect's structure is a minimum from a search about one site. It needn't be the lowest there, nor its charge the stable one. The cell has one defect for about 100 O, and a uniform background cancels any charge. Its O are matched to the perfect film's by the least movement, which also names any vacant site, and a distance from the defect is from the nearest of that site and its H. r²SCAN and LAK are meta-GGAs, and HSE06 is a screened hybrid. A shift is a core electron's binding energy, as XPS sees it, less its element's mean in the perfect cell. An initial-state shift has no hole, and is that of the depth of r²SCAN's 1s level, for the metals too. A shift with the hole comes from the cost in total energy of taking an electron from one atom's O 1s, In 3d, Ga 2p or Zn 2p shell and out of the cell, while the valence electrons relax, without spin, and the atoms and the other core electrons are held. That cost less the 1s level's depth is set against its mean over eight O, or two atoms of that metal, drawn at random from the perfect cell, and the difference is added to the initial-state shift. A defect's cell is aligned with the perfect one on the levels of the half of the atoms that lie furthest from the defect. The atoms described are any hydroxyl's O, the nearest metal to any H on metal and, where electrons are trapped, the nearby metal or pair of metals whose spheres gain most s electrons in r²SCAN. Beside an H, those must also match the metals that hold the electrons in our DFT code. If that leaves no O or no metal, the most changed one is added, which is that within 4 Å whose 1s level the defect moves most, up or down. In, Ga and Zn count as bonded to O within 2.65, 2.35 and 2.5 Å, and to H within 2.45, 2.2 and 2.25, and H to O within 1.3.", "film's_making": "The film is modelled by 8 cubic, periodic and stoichiometric cells of 168 atoms, with no surface and no hydrogen of their own. A learned potential cooled each from a melt, at 10 K/ps from 1,900 to 700 K, at no pressure. r²SCAN relaxed the cells to zero pressure, though a cube keeps a shear stress of about 1 GPa, and aged them: it put a vacancy (neutral, and +2) or a proton at each O, or a hydride beside each metal atom, relaxed, undid that and relaxed again, and kept any form that was over 0.04 eV lower with no O–O or metal–metal bond. A wider search can still find lower ones. A sputtered or ALD film isn't made so, and its structure may differ.", "known_errors": "An initial-state shift can have the wrong sign beside a defect: in our first 450 or so defects, r²SCAN's hole added 0.4 to 1.0 eV at a hydroxyl, and took 0.3 to 1.0 eV from a metal with trapped electrons, 0.2 ± 0.1 from a hydride's metal and 0.1 ± 0.2 from an O beside a vacancy. Beside a charged defect that was alone, with no free carriers, the shifts would be roughly 0.2 eV higher for each positive charge and lower for each negative one, which can be 100% of them, and that isn't added. The few drawn atoms leave the zero of the shifts with a hole unsure by about 0.04 eV, or 8% of a shift of 0.5 eV. In five defects' cells, a cutoff of 600 eV or four k-points moved r²SCAN's shifts by at most 0.01 eV, or 2% of their mean size. Between gases, such shifts were within about 5% of those of PySCF with all electrons, though each metal had only two or three gases. No larger cell was tried, and no second code has repeated a film.", "lab_check": "Against hydroxyls' measured O 1s shifts in eight crystalline hydroxides and oxyhydroxides, r²SCAN's were 14% (0.16 eV) off on average, mostly too small, which passes our bar of 25%. LAK's and HSE06's were 12% off. In amorphous InGaZnO₄, ZnGa₂O₄ and ZnAl₂O₄, seven separations of O 1s from a metal's line, less the same in that metal's own oxide, were 92% (0.23 eV) off in r²SCAN, which misses that bar, though the sources themselves scatter by 0.1 to 0.3 eV. The shifts of metal–metal bonds in GaSe and InSe had the right sign and were 33% too small, but are too few for a test. No shift at a vacancy or a hydride was checked.", "series": "XPS shifts: oxygen vacancies in amorphous InGaZnO₄", "cell": {"name": "cell 1, site 94", "atoms_with_no_defect": "In24 Ga24 Zn24 O96", "side_Å": 12.93, "film's_density_g/cm³": 5.84}, "charge": "+2", "metals_about_the_vacant_site_in_the_perfect_film": "In3", "atoms_within_4_Å_of_the_defect_or_described_below,_by_their_numbers_in_this_cell,_xyz_in_Å": "the vacant site: 0.00 0.00 0.00; O 139: -0.14 -1.81 -0.90; O 153: 1.73 0.82 -0.74; In 13: 0.35 1.95 0.59; In 17: -1.74 -0.56 -1.24; In 3: 1.78 -1.27 -0.39; O 127: 0.52 0.81 2.35; O 166: -2.76 -0.38 0.65; O 162: 1.35 -2.10 1.60; Zn 51: 0.82 1.53 -2.45; O 86: -0.59 0.33 -2.99; O 121: 0.11 2.88 -1.28; In 2: 0.02 -1.17 2.93; O 126: -2.58 1.44 -1.29; O 94: -1.72 2.81 0.84; Ga 38: -2.93 1.40 1.26; O 76: -1.23 -2.53 2.07; O 164: 2.22 -1.37 -2.61; O 72: 3.48 1.05 1.34; Zn 65: -1.81 3.21 -1.21; O 101: 1.59 3.26 1.52; Zn 70: 0.36 -1.22 -3.75", "atoms": [{"line": "O 1s of atom 127", "is": "the most changed O within 4 Å", "neighbours_(and_how_many_O_each_metal_has)": "Zn at 2.02 Å (4 O), In at 2.11 Å (5 O), In at 2.12 Å (5 O), In at 2.27 Å (5 O)", "from_the_defect_Å": 2.54, "in_the_perfect_film": "Zn at 1.98 Å (4 O), In at 2.09 Å (5 O), In at 2.16 Å (5 O), In at 2.16 Å (5 O)", "moved_from_there_Å": 0.28, "initial-state_shift_in_r²SCAN_eV": 0.55, "of_which_the_change_from_the_perfect_film_eV": 0.45, "shift_with_the_hole_eV": {"r²SCAN": 0.33, "LAK": 0.34, "HSE06": 0.37}}, {"line": "In 3d of atom 13", "is": "the most changed metal within 4 Å", "neighbours": "O at 2.03, 2.09, 2.11, 2.22 and 2.26 Å; nearest metal Zn at 3.07 Å", "from_the_defect_Å": 2.07, "in_the_perfect_film": "O at 2.04, 2.05, 2.13, 2.16 and 2.19 Å; nearest metal Zn at 3.03 Å", "moved_from_there_Å": 0.26, "initial-state_shift_in_r²SCAN_eV": 0.31, "of_which_the_change_from_the_perfect_film_eV": 0.46, "shift_with_the_hole_eV": {"r²SCAN": 0.27, "LAK": 0.27, "HSE06": 0.3}}], "other_atoms_within_4_Å": {"columns": "the atom (and its neighbours), its distance from the defect in Å, its initial-state shift in r²SCAN, and the change in that from the perfect film, in eV", "rows": ["O 139 (In3, was In2Zn) 2.03 -0.55 0.39", "O 153 (In3Zn, was In2GaZn) 2.05 0.47 0.12", "In 17 (5 O) 2.21 0.24 -0.01", "In 3 (5 O) 2.22 -0.13 0.40", "O 166 (In2Ga) 2.86 -0.09 0.11", "O 162 (In2GaZn) 2.96 -0.35 -0.04", "Zn 51 (4 O) 3.01 0.25 0.16", "O 86 (InGaZn2) 3.07 0.30 -0.09", "O 121 (InZn3) 3.15 0.25 0.05", "In 2 (5 O) 3.16 -0.21 -0.04", "O 126 (InGaZn) 3.23 0.12 0.12", "O 94 (InGaZn2) 3.40 0.80 -0.09", "Ga 38 (4 O) 3.48 -0.09 -0.13", "O 76 (InGaZn) 3.49 -0.59 -0.11", "O 164 (InGaZn2, was In2GaZn) 3.69 0.36 0.32", "O 72 (In2Ga) 3.87 -0.21 -0.41", "Zn 65 (4 O) 3.88 0.42 -0.07", "O 101 (In2Zn) 3.93 -0.49 0.01", "Zn 70 (5 O, was 4 O) 3.97 0.18 -0.20"]}, "initial-state_shifts_in_r²SCAN_of_the_cell's_95_O": {"mean_change_from_the_perfect_film_of_the_13_within_4_Å_eV": 0.06, "greatest_eV": {"here": 0.94, "at_the_same_sites_in_the_perfect_film": 0.9}, "number_over_+0.8_eV": {"here": 3, "at_the_same_sites_in_the_perfect_film": 1}}, "rough_addition_to_the_shifts_beside_the_defect_if_it_were_alone,_with_no_background_or_free_carriers,_as_a_point_charge_in_the_film's_calculated_static_permittivity_eV": 0.39, "mean_seconds_for_one_hole_on_16_vCPUs,_with_the_last_two_starting_from_r²SCAN's_orbitals": {"the start in PBEsol": 348, "r²SCAN": 479, "LAK": 606, "HSE06": 3295}, "run_times": ["r²SCAN ground state, with core levels and field gradients, in VASP, 2 runs (167 to 168 atoms): 577 to 814 s each on 16 vCPUs (AMD EPYC).", "single points with a core hole in r²SCAN, then LAK, then HSE06, in VASP, 2 runs (167 atoms): 4,520 to 4,941 s each on 16 vCPUs (AMD EPYC).", "LAK ground state, with core levels and field gradients, in VASP (167 atoms): 1,067 s on 16 vCPUs (AMD EPYC).", "HSE06 ground state, with core levels and field gradients, in VASP (167 atoms): 2,666 s on 16 vCPUs (Intel Xeon)."]}